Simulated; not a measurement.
{"formula": "PbLuCuS3", "space_group": "Cmcm", "property": "refractive index and optical absorption", "method": {"name": "r²SCAN by independent particles, moved to HSE06's gap, without excitons, local fields, phonons or spin–orbit coupling", "program": "dft", "known_error": "In our tests on 54 crystals with direct gaps over 1.2 eV, it missed the refractive index measured below the gap by 3% on average, while Abbe numbers were about a quarter too high, and absorption near the edge was often only half the measured."}, "notes": ["If p, d or f levels of Pb form a band edge, spin–orbit coupling mixes them, which can brighten a weak or forbidden transition, though not one that parity forbids, and can shrink the spread between polarisations.", "The onsets share the error of HSE06's gap. In our tests on 56 compounds of Tl, Pb or Bi, HSE06 without spin–orbit coupling missed the measured gap by 0.5 eV on average, and was usually too wide.", "Coordinates of k are in the reciprocal axes of the conventional cell.", "The remaining notes are on the crystal's structure and ground state.", "r²SCAN puts Cu's and Ag's filled d levels too high, so such a compound's gap is typically 0.6 to 1.1 eV too narrow, and can close.", "With spin–orbit coupling a gap in r²SCAN is usually too narrow, so it needn't be nearer the real one than the gap without."], "caution": "Some of these results are doubtful; see the notes after them.", "structure": {"cell": {"a": 3.87, "b": 12.977, "c": 10.029}, "sites": [["Pb", "4c", 0, 0.2484, 0.25], ["Lu", "4a", 0, 0, 0], ["Cu", "4c", 0, 0.5312, 0.25], ["S", "4c", 0, 0.9256, 0.25], ["S", "8f", 0, 0.3647, 0.5638]], "relaxed_in": "r²SCAN", "starting_structure": "a calculated one from the Open Quantum Materials Database"}, "values": {"refractive_index_at_long_wavelengths": 2.86, "electronic_permittivity": 8.2, "refractive_index_at_589_nm": 3.13, "refractive_index_at_589_nm_by_polarisation": {"along a": 3.21, "along b": 3.11, "along c": 3.09}, "birefringence_at_long_wavelengths": 0.102, "birefringence_at_589_nm": 0.121, "abbe_number": null, "onset_of_direct_absorption_at_1_per_μm_eV": 2.69, "onset_above_band_gap_eV": 0.36, "onset_of_direct_absorption_at_10_per_μm_eV": 3.18, "direct_absorption_at_589_nm_per_μm": 0, "efficiency_of_an_ideal_solar_cell_0.5_μm_thick_by_direct_absorption_percent": 7.6}, "ground_state": {"method": "r²SCAN", "program": "dft", "energy_above_hull_meV_per_atom": 0, "magnetic_order": "none"}, "notes_on_the_results": {"notes": ["Every transition is moved up by 0.67 eV, which makes the least direct gap 2.62 eV, as in HSE06. The band gap in HSE06 is 2.34 eV, and without phonons nothing is absorbed between the two.", "The transition across r²SCAN's least direct gap, at the zone-boundary point k = (0, 1, 0), is weak: its Kane energy 2|p|²/m is 0.81 eV, as a mean over polarisations (2.4 along a, 0.00 along b and 0.00 along c). The first transition at that point whose mean Kane energy is 1 eV or more lies 1.37 eV higher.", "Some polarisation reaches 1 per μm at 2.63 eV, and at 2.89 eV all of them do, a spread of 0.26 eV. By axis, it is first reached at 2.63 eV along a, 2.89 eV along b and 2.79 eV along c.", "Up to 10 eV, the mean ε₂, smoothed by 0.1 eV, has peaks of 15 at 4.2 eV and 11 at 5.6 eV.", "The mean index rises by 0.2794 from 656 to 486 nm, for an Abbe number of 7.6, which doesn't count, since the crystal absorbs at or near those wavelengths.", "Sunlight (AM1.5G) offers 8.4 mA/cm² above the band gap of 2.34 eV, of which a film 500 nm thick on a mirror, with no reflection at its front, absorbs 4.1 by direct transitions. With only the radiative loss of a perfect absorber with that gap, a film's efficiency would be 7.6%.", "Spin–orbit coupling, which is left out, narrows the least direct gap by 0.26 eV, and may move the onsets by as much. A solar cell's efficiency could be far from this one."]}, "run_times": {"this_property": ["HSE06 single point with band energies (12 atoms, 48 k-points, bands at 2 k-points): 26 s on 16 vCPUs (Intel Xeon).", "r²SCAN single point with independent-particle optics (12 atoms, 80 k-points, 40-point k-mesh for the optics, 135 bands, k·p interpolation between the k-points): 3.0 min on 4 vCPUs (Intel Xeon).", "r²SCAN single point with independent-particle optics (12 atoms, 80 k-points, 1 k-point for the optics, 30 empty bands): 59 s on 4 vCPUs (Intel Xeon).", "Together these used 23 vCPU-minutes."]}}